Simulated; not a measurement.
{"formula": "Zn2GeSe4", "space_group": "I-42m", "property": "electronic permittivity and Born charges", "method": {"name": "HSE06 perturbation theory, with the ions held, on the structure from r²SCAN", "program": "dft", "known_error": "In our tests of HSE06 on 19 crystals without moments, the electronic permittivity was typically 2% from the measured one, and at worst 35% too low."}, "notes": ["The indices and the reflectance, at normal incidence, hold well below the gap and above the vibrations, and the polarisability is by Clausius and Mossotti's relation. A single permittivity is a mean over directions, and the single index and the reflectance follow from the mean electronic permittivity. The principal indices are listed lowest first, and the birefringence is their spread.", "Tensors have x along a and y in the plane of a and b, and a Born tensor is that of the atom at its site's listed position, with a row for each direction of the field.", "The structure's stability wasn't tested in HSE06.", "The remaining notes are on the crystal's structure and ground state.", "The gap in r²SCAN is typically 20 to 30% too narrow, by our tests."], "structure": {"cell": {"a": 5.699, "c": 10.571}, "sites": [["Zn", "4d", 0, 0.5, 0.25], ["Ge", "2a", 0, 0, 0], ["Se", "8i", 0.2484, 0.2484, 0.3833]], "relaxed_in": "r²SCAN", "starting_structure": "a calculated one from the Materials Project"}, "values": {"electronic_permittivity": 6.31, "refractive_index": 2.51, "principal_refractive_indices": [2.492, 2.492, 2.55], "birefringence": 0.058, "reflectance_below_the_gap": 0.185, "electronic_polarisability_Å3_per_formula_unit": 26.2, "electronic_permittivity_tensor": [[6.21, 0, 0], [0, 6.21, 0], [0, 0, 6.5]], "born_charges_e": [{"site": "Zn", "mean": 2.09, "tensor": [[2.13, -0.51, 0], [0.51, 2.13, 0], [0, 0, 2.02]]}, {"site": "Ge", "mean": 2.7, "tensor": [[2.52, 0, 0], [0, 2.52, 0], [0, 0, 3.06]]}, {"site": "Se", "mean": -1.72, "tensor": [[-1.7, 0.28, -0.38], [0.28, -1.7, -0.38], [-0.4, -0.4, -1.77]]}]}, "ground_state": {"method": "r²SCAN", "program": "dft", "energy_above_hull_meV_per_atom": 10, "magnetic_order": "none"}, "run_times": {"this_property": ["HSE06 single point (7 atoms, 3×3×3 k-mesh): 11 s on 16 vCPUs (AMD EPYC).", "HSE06 DFPT permittivity and Born charges with their ground state (7 atoms, 3×3×3 k-mesh, further k-points of its own for the field's response): 51 s on 16 vCPUs (AMD EPYC).", "Together these used 17 vCPU-minutes."]}}